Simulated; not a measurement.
{"formula": "RaEuCl4", "space_group": "P4/mmm", "property": "refractive index and optical absorption", "method": {"name": "r²SCAN+rVV10 by independent particles, moved to HSE06's gap, without excitons, local fields, phonons or spin–orbit coupling", "program": "dft", "known_error": "We have no test on magnets, and in our tests on 54 other crystals with direct gaps over 1.2 eV, it missed the refractive index measured below the gap by 3% on average."}, "notes": ["Spin–orbit coupling, which is left out, narrows the band gap by an estimated 0.25 eV, and may move the onsets by as much.", "The onsets share the error of HSE06's gap. In our tests on three rock-salt chalcogenides of divalent europium, HSE06's gap was 1 to 1.5 eV narrower than the measured one, and we have no test on its other compounds.", "The remaining notes are on the crystal's structure and ground state.", "Nearly all the compounds of Ra from which the hull is built are copies of like elements' compounds, so a missing competing phase is likelier than usual.", "r²SCAN can make the volume of a compound of divalent Eu 5% too small.", "r²SCAN puts europium's filled 4f states too high, so the real gap may be much wider than r²SCAN's.", "With spin–orbit coupling a gap in r²SCAN+rVV10 is usually too narrow, so it needn't be nearer the real one than the gap without.", "r²SCAN+rVV10 can choose the wrong magnetic order, or give one to a crystal that really has none."], "caution": "Some of these results are doubtful; see the notes after them.", "structure": {"cell": {"a": 5.055, "c": 7.278}, "sites": [["Ra", "1a", 0, 0, 0], ["Eu", "1d", 0.5, 0.5, 0.5], ["Cl", "4i", 0, 0.5, 0.2681]], "relaxed_in": "r²SCAN+rVV10", "starting_structure": "a guess, made by putting other elements into another crystal's structure, with its cell estimated from like compounds, by learned potentials and a fit to DFT's volumes"}, "values": {"refractive_index_at_long_wavelengths": 1.69, "electronic_permittivity": 2.86, "refractive_index_at_589_nm": 1.71, "refractive_index_at_589_nm_by_polarisation": {"across c": 1.71, "along c": 1.72}, "birefringence_at_long_wavelengths": 0.005, "birefringence_at_589_nm": 0.006, "abbe_number": 42, "onset_of_direct_absorption_at_1_per_μm_eV": 3.84, "onset_above_band_gap_eV": 0.38, "onset_of_direct_absorption_at_10_per_μm_eV": 4.76, "direct_absorption_at_589_nm_per_μm": 0, "efficiency_of_an_ideal_solar_cell_0.5_μm_thick_by_direct_absorption_percent": 0.4}, "ground_state": {"method": "r²SCAN+rVV10", "program": "dft", "energy_above_hull_meV_per_atom": 42, "magnetic_order": "ferromagnetic", "kind_of_order_is_decided_in_this_method": false}, "notes_on_the_results": {"notes": ["Every transition is moved up by 2.31 eV, which makes the least direct gap 3.55 eV, as in HSE06. The band gap in HSE06 is 3.46 eV, and without phonons nothing is absorbed between the two.", "The transition across r²SCAN+rVV10's least direct gap, at Γ, is weak: its Kane energy 2|p|²/m is 0.07 eV, as a mean over polarisations (0.10 across c and 0.00 along c). That is summed over the 4 transitions within about 0.03 eV of the lowest. No transition at that point up to 3.0 eV higher has a mean Kane energy of 1 eV.", "Some polarisation reaches 1 per μm at 3.79 eV, and at 3.94 eV all of them do, a spread of 0.15 eV. By axis, it is first reached at 3.94 eV across c and 3.79 eV along c.", "Up to 11 eV, the mean ε₂, smoothed by 0.1 eV, has peaks of 0.64 at 4.8 eV, 0.40 at 6.0 eV and 6.0 at 10.5 eV.", "The shift exceeds the gap that it corrects, so the strength of the absorption near the edge is uncertain. Where that absorption is strong, the index is uncertain too, even at long wavelengths. In a magnet one shift for all transitions is crude, and those within an ion's own shell, which colour many such crystals, are missing. r²SCAN+rVV10 misplaces the f levels of Eu, so the transitions from or to them are unreliable.", "The remaining notes are on the crystal's structure and ground state.", "The magnetic order is undecided, since the lowest states are too close to rank with confidence.", "The gap depends on the order: in r²SCAN+rVV10 and on the same k-points, another state, with opposed spins and no net moment, has a gap that is 0.10 eV wider."]}, "run_times": {"this_property": ["HSE06 single point (6 atoms, 32 k-points, spin-polarised): 17 s on 16 vCPUs (Intel Xeon).", "r²SCAN+rVV10 single point with independent-particle optics, 2 runs (6 atoms, 256 k-points, spin-polarised): 83 s (1 k-point for the optics, 28 empty bands) and 6.6 min (50 empty bands, k·p interpolation between the k-points) on 4 vCPUs (Intel Xeon).", "Together these used 36 vCPU-minutes."]}}